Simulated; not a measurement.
{"formula": "SrCaP2", "space_group": "P-62m", "property": "refractive index and optical absorption", "method": {"name": "r²SCAN+rVV10 by independent particles, moved to HSE06's gap, without excitons, local fields, phonons or spin–orbit coupling", "program": "dft", "known_error": "In our tests on 54 crystals with direct gaps over 1.2 eV, it missed the refractive index measured below the gap by 3% on average, while Abbe numbers were about a quarter too high, and absorption near the edge was often only half the measured."}, "notes": ["Local fields, which are strong in a molecule or a molecular ion, would lower the index most along its bonds, and can halve the birefringence.", "The onsets share the error of HSE06's gap. In our tests on 150 semiconductors to which it gave 1 to 4 eV, HSE06 missed the measured gap by 0.3 eV on average, and was up to about 1 eV too narrow in ionic ones.", "Coordinates of k are in the reciprocal axes of the conventional cell."], "caution": "Some of these results are doubtful; see the notes after them.", "values": {"refractive_index_at_long_wavelengths": 2.65, "electronic_permittivity": 7.0, "refractive_index_at_589_nm": 3.14, "refractive_index_at_589_nm_by_polarisation": {"across c": 2.83, "along c": 3.68}, "birefringence_at_long_wavelengths": 0.492, "birefringence_at_589_nm": 0.849, "abbe_number": null, "onset_of_direct_absorption_at_1_per_μm_eV": 1.91, "onset_above_band_gap_eV": 0.78, "onset_of_direct_absorption_at_10_per_μm_eV": 2.4, "direct_absorption_at_589_nm_per_μm": 2.4, "efficiency_of_an_ideal_solar_cell_0.5_μm_thick_by_direct_absorption_percent": 12.3}, "structure": {"cell": {"a": 7.794, "c": 5.924}, "sites": [["Sr", "3f", 0.3618, 0, 0], ["Ca", "3g", 0.6927, 0, 0.5], ["P", "2e", 0, 0, 0.194], ["P", "4h", "1/3", "2/3", 0.3093]], "relaxed_in": "r²SCAN+rVV10", "starting_structure": "a calculated one, made by putting other elements into a structure from the Materials Project or the Crystallography Open Database and relaxing it with the learned potential PET-OMat"}, "ground_state": {"method": "r²SCAN+rVV10", "program": "dft", "energy_above_hull_meV_per_atom": 0, "magnetic_order": "none"}, "notes_on_the_results": {"notes": ["Every transition is moved up by 0.43 eV, which makes the least direct gap 1.83 eV, as in HSE06. The band gap in HSE06 is 1.13 eV, and without phonons nothing is absorbed between the two.", "The transition across r²SCAN+rVV10's least direct gap, at a point near k = (0.29, 0, 0), is forbidden or nearly so: its Kane energy 2|p|²/m is under 0.01 eV. The first transition at that point whose mean Kane energy is 1 eV or more lies 0.68 eV higher.", "Some polarisation reaches 1 per μm at 1.88 eV, and at 2.06 eV all of them do, a spread of 0.18 eV. By axis, it is first reached at 2.06 eV across c and 1.88 eV along c.", "Up to 9 eV, the mean ε₂, smoothed, has peaks of 5.1 at 2.6 eV, 12 at 4.1 eV and 8.9 at 5.5 eV.", "Light of 589 nm lies above the direct gap, so the index there is the real part of a complex one, which we haven't tested and which can change fast with the wavelength. The mean index rises by 0.1479 from 656 to 486 nm, for an Abbe number of 14.5, which doesn't count, since the crystal absorbs at or near those wavelengths.", "Sunlight (AM1.5G) offers 43.2 mA/cm² above the band gap of 1.13 eV, of which a film 500 nm thick on a mirror, with no reflection at its front, absorbs 16.4 by direct transitions. With only the radiative loss of a perfect absorber with that gap, a film's efficiency would be 12.3%. With so indirect a gap a real film also absorbs with a phonon's help, as silicon does, and could be far more efficient.", "The remaining notes are on the crystal's structure and ground state.", "At its size, the gap in r²SCAN+rVV10 is typically 20 to 40% too narrow, by our tests, and can be under half the real one."]}, "run_times": {"this_property": ["HSE06 single point with band energies (12 atoms, 80 k-points, bands at 7 k-points): 32 s on 16 vCPUs (AMD EPYC).", "r²SCAN+rVV10 single point with independent-particle optics, 2 runs (12 atoms, 150 k-points): 34 s (1 k-point for the optics, 49 empty bands) and 6.6 min (87 empty bands) on 4 vCPUs (AMD EPYC).", "Together these used 37 vCPU-minutes."]}}